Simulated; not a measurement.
{"formula": "K3NbO(PO4)2", "space_group": "P2_1/c", "property": "refractive index and optical absorption", "method": {"name": "r²SCAN by independent particles, moved to HSE06's gap, without excitons, local fields, phonons or spin–orbit coupling", "program": "dft", "known_error": "In our tests on 54 crystals with direct gaps over 1.2 eV, it missed the refractive index measured below the gap by 3% on average, while Abbe numbers were about a quarter too high, and absorption near the edge was often only half the measured."}, "notes": ["The onsets share the error of HSE06's gap. In our tests on 35 oxides of early transition metals to which it gave over 4 eV, HSE06's gap was always wider than the measured one, mostly an edge of absorption, by 1.0 eV on average.", "The remaining notes are on the crystal's structure and ground state.", "In a wide-gap oxide of Ti, V, Nb, Ta, Mo or W, the gap in r²SCAN is typically 0 to 15% below the measured edge of absorption, by our tests."], "structure": {"cell": {"a": 5.215, "b": 17.612, "c": 9.772, "beta": 89.98}, "sites": [["K", "4e", 0.2418, 0.1374, 0.0742], ["K", "4e", 0.2484, 0.0733, 0.4564], ["K", "4e", 0.2521, 0.7037, 0.0418], ["Nb", "4e", 0.2315, 0.5897, 0.6861], ["P", "4e", 0.2574, 0.2123, 0.7629], ["P", "4e", 0.2681, 0.5386, 0.3307], ["O", "4e", 0.0049, 0.18, 0.8314], ["O", "4e", 0.0718, 0.0261, 0.8611], ["O", "4e", 0.2198, 0.5804, 0.8641], ["O", "4e", 0.2245, 0.571, 0.1901], ["O", "4e", 0.2525, 0.5969, 0.4472], ["O", "4e", 0.252, 0.2009, 0.6103], ["O", "4e", 0.2917, 0.2069, 0.3096], ["O", "4e", 0.4604, 0.4989, 0.66], ["O", "4e", 0.4766, 0.162, 0.8299]], "relaxed_in": "r²SCAN", "starting_structure": "a calculated one from the Materials Project"}, "values": {"refractive_index_at_long_wavelengths": 1.68, "electronic_permittivity": 2.81, "refractive_index_at_589_nm": 1.7, "refractive_index_at_589_nm_by_polarisation": {"along b": 1.69, "at 15° from a": 1.7, "at 15° from c": 1.71}, "birefringence_at_long_wavelengths": 0.024, "birefringence_at_589_nm": 0.022, "abbe_number": 40, "onset_of_direct_absorption_at_1_per_μm_eV": 4.87, "onset_above_band_gap_eV": 0.18, "onset_of_direct_absorption_at_10_per_μm_eV": 5.43, "direct_absorption_at_589_nm_per_μm": 0, "efficiency_of_an_ideal_solar_cell_0.5_μm_thick_by_direct_absorption_percent": 0.0}, "ground_state": {"method": "r²SCAN", "program": "dft", "energy_above_hull_meV_per_atom": 0, "magnetic_order": "none"}, "notes_on_the_results": {"notes": ["Every transition is moved up by 1.19 eV, which makes the least direct gap 4.69 eV, as in HSE06. That is also its band gap.", "The transition across r²SCAN's least direct gap, at Γ, is weak: its Kane energy 2|p|²/m is 0.04 eV, as a mean over polarisations. That is summed over the 4 transitions within about 0.03 eV of the lowest. The first transition at that point whose mean Kane energy is 1 eV or more lies 0.76 eV higher.", "Some polarisation reaches 1 per μm at 4.73 eV, and at 5.70 eV all of them do, a spread of 0.96 eV. The first polarisation lies along b and the last along c, 90° apart. In between, the strongest absorption falls back to 1.2 per μm, at 4.84 eV.", "Up to 12 eV, the mean ε₂, smoothed by 0.1 eV, has peaks of 1.6 at 6.2 eV, 2.1 at 7.5 eV and 2.6 at 11.1 eV."]}, "run_times": {"this_property": ["HSE06 single point with band energies (60 atoms, 6 k-points, bands at 6 k-points): 43 s on 32 vCPUs (Intel Xeon).", "r²SCAN single point with independent-particle optics (60 atoms, 24 k-points, 12-point k-mesh for the optics, 415 bands, k·p interpolation between the k-points): 93 s on 16 vCPUs (AMD EPYC).", "r²SCAN single point with independent-particle optics (60 atoms, 24 k-points, 1 k-point for the optics, 116 empty bands): 45 s on 16 vCPUs (AMD EPYC).", "Together these used 60 vCPU-minutes."]}}